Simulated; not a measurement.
{"formula": "SrNi2P2", "space_group": "I4/mmm", "property": "vacancy", "of": {"defect": "Ni vacancy", "charge": 0}, "method": {"name": "r²SCAN supercell, relaxed in a fixed cell", "program": "dft", "known_error": "In 25 pure metals the vacancy's energy was 0.3 eV from the measured one on average and up to 1.1 eV off; no alloy or metallic compound was checked, and of magnetic compounds only two oxides, whose O vacancies were 0.3 and 0.9 eV too high."}, "notes": ["It is in a supercell of 60 atoms that repeats every 11.0 Å.", "In the compound the chemical potential of Ni is at most its element's, and wherever it is lower, the vacancy costs less by as much."], "values": {"formation_energy_with_its_atom_put_in_its_element_eV": 1.38, "the_same_with_no_atom_moved_eV": 1.46, "element_as": "ferromagnetic fcc Ni (space group Fm-3m)", "change_of_net_moment_muB": 0.0}, "structure": {"cell": {"a": 3.887, "c": 11.105}, "sites": [["Sr", "2a", 0, 0, 0], ["Ni", "4d", 0, 0.5, 0.25], ["P", "4e", 0, 0, 0.3485]], "relaxed_in": "r²SCAN", "starting_structure": "a calculated one from the Materials Project"}, "ground_state": {"method": "r²SCAN", "program": "dft", "energy_above_hull_meV_per_atom": 0, "magnetic_order": "none"}, "notes_on_the_results": {"notes": ["Relaxing moves the nearest atoms: 4 P by 0.05 Å inwards.", "A learned potential (PET-OMat) gave DFT its first guess, and found no other low minimum by pushing the atoms around this vacancy.", "The remaining notes are on the crystal's structure and ground state.", "The crystal's relaxation began in space group Immm with 15 atoms in the primitive cell, and ended within 0.03 Å of the higher symmetry of space group I4/mmm."]}, "run_times": {"this_property": ["The learned potential PET-OMat, relaxations of a supercell with a vacancy (59 atoms, 1 defect position): 22 s on 16 vCPUs (AMD EPYC).", "r²SCAN relaxation in a fixed cell, 2 runs (16 k-points): 30 s (60 atoms, 4 steps) and 58 s (59 atoms, 5 steps) on 16 vCPUs (Intel Xeon).", "r²SCAN single point, 4 runs (59 atoms): from 35 s (16 k-points) to 2.6 min (144 k-points) on 16 vCPUs, summing to 5.3 min.", "r²SCAN single point, 2 runs (5 atoms): 7 s (192 k-points) and 15 s (1,728 k-points) on 4 vCPUs (Intel Xeon).", "Together these used 1.9 vCPU-hours.", "Its runs, timed or not, include those on the perfect crystal, but not any shared ones behind its element's energy."]}}